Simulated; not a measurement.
{"formula": "Sc6Ni2Si", "space_group": "Immm", "property": "plasma frequency and Fermi velocity", "method": {"name": "r²SCAN", "program": "The DFT code and BoltzTraP2 26.3.1", "known_error": "In our tests on 28 metals, its plasma frequencies missed the measured ones by 13% in the median and were mostly too high, most of all in the magnets Fe and FeSn, at 1.7 and 2.6 times the measured."}, "notes": ["BoltzTraP2 interpolated the bands from 729 irreducible k-points. The sums over the Fermi surface are at 300 K, without spin–orbit coupling. The plasma frequency is Drude's, unscreened. All electrons are taken to have one mean free path λ, which isn't calculated. Correlations that make electrons heavier are left out."], "values": {"plasma_frequency_eV": 1.47, "rms_fermi_velocity_1e5_m_per_s": 1.61, "resistivity_times_mean_free_path_1e-16_ohm_m2": 40.6, "lowest_plasma_frequency_eV": 1.38, "highest_plasma_frequency_eV": 1.52, "resistivity_times_mean_free_path_along_best_axis_1e-16_ohm_m2": 38.6, "resistivity_times_mean_free_path_along_worst_axis_1e-16_ohm_m2": 44.4}, "structure": {"cell": {"a": 8.644, "b": 8.71, "c": 9.239}, "sites": [["Sc", "8l", 0, 0.3012, 0.233], ["Sc", "8m", 0.1991, 0, 0.1723], ["Sc", "8n", 0.2868, 0.3182, 0], ["Ni", "4g", 0, 0.1531, 0], ["Ni", "4i", 0, 0, 0.3705], ["Si", "2b", 0, 0.5, 0.5], ["Si", "2d", 0.5, 0, 0.5]], "relaxed_in": "r²SCAN", "starting_structure": "a calculated one from the Alexandria database"}, "ground_state": {"method": "r²SCAN", "program": "dft", "energy_above_hull_meV_per_atom": 39, "magnetic_order": "none"}, "notes_on_the_results": {"notes": ["The plasma frequency is 1.52 eV along a, 1.51 along b and 1.38 along c, with a root mean square of 1.47. On their own k-mesh, these sums have 0.61 states per eV and atom at the Fermi level.", "The resistivity times λ is 38.6 × 10⁻¹⁶ Ω m² along b, 39.3 along a and 44.4 along c, with a harmonic mean of 40.6."]}, "run_times": {"this_property": ["r²SCAN single point with band energies, 7 runs (18 atoms, 5×5×5 k-mesh): from 17 s (bands at 46 k-points) to 66 s (bands at 729 k-points) on 16 vCPUs (AMD EPYC), summing to 4.4 min.", "BoltzTraP2, band interpolation and Boltzmann transport, 4 runs (18 atoms, 11 bands): from 4 s (280 irreducible k-points) to 6 s (729 irreducible k-points) on 4 vCPUs (AMD EPYC), summing to 20 s.", "Together these used 72 vCPU-minutes."]}}